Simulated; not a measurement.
{"formula": "LuRu2", "space_group": "P6_3/mmc", "property": "Mössbauer parameters", "of": {"nucleus": "99Ru"}, "method": {"name": "r²SCAN", "program": "dft", "known_error": "In our tests its isomer shifts missed 11 measured ones by 0.06 mm/s on average, of a range of 1.9."}, "notes": ["The parameters are for atoms at rest. Velocities are for the γ ray of 89.4 keV. The coupling is eQVzz, for the excited level's tabulated quadrupole moment Q of +231 mb (Stone, IAEA, INDC(NDS)-0833, 2021). A site's number counts its element's sites in the structure's order.", "The hyperfine field rests on the calculated magnetic order, leaves out its orbital and dipolar parts, which can be as large, and isn't given as a value. In our tests on two oxides, with parallel spins, it was 0.9 and 2.9 times the measured one.", "The isomer shift is against Ru metal, from the density at the nucleus by a straight line that is fitted to the measured shifts of 11 sites. Four of those are complex ions, which we calculated in salts of our own choice. We haven't compared this nucleus's calculated couplings with measured ones.", "Spin–orbit coupling is left out, which can move the gradients at and beside Lu. In our tests it moved some heavy elements' by next to nothing, and Bi's in Bi₂Se₃ by over half."], "caution": "Some of these results are doubtful; see the notes after them.", "structure": {"cell": {"a": 5.177, "c": 8.783}, "sites": [["Lu", "4f", "1/3", "2/3", 0.067], ["Ru", "2a", 0, 0, 0], ["Ru", "6h", 0.8284, 0.6568, 0.25]], "relaxed_in": "r²SCAN", "starting_structure": "a calculated one from the Materials Project"}, "values": {"sites": {"Ru1": {"isomer_shift_mm_per_s": 0.02, "quadrupole_coupling_mm_per_s": -0.52, "Vzz_1e21_V_per_m2": -6.73, "asymmetry": 0, "Vzz_axis": "along c", "contact_hyperfine_field_T": null}, "Ru2": {"isomer_shift_mm_per_s": 0.19, "quadrupole_coupling_mm_per_s": null, "contact_hyperfine_field_T": null}}, "mean_isomer_shift_mm_per_s": 0.15}, "ground_state": {"method": "r²SCAN", "program": "dft", "energy_above_hull_meV_per_atom": 0, "magnetic_order": "ferromagnetic", "kind_of_order_is_decided_in_this_method": false}, "notes_on_the_results": {"notes": ["The run for the nuclei lost most of the crystal's weak moments, so its values aren't those of the magnetic state.", "At Ru1 the calculation gives a contact hyperfine field of −1.1 T, counted as positive along the crystal's net spin moment.", "At Ru2 the quadrupole coupling comes out as 0.13 mm/s in size. That isn't given as a value, since a coarser mesh of k-points changes it by 0.05 mm/s.", "At Ru2 the calculation gives a contact hyperfine field of −1.0 T, counted as positive along the crystal's net spin moment.", "By Löwdin's projections, Ru1's d orbitals hold 7.31 electrons, and dxy + dx²−y² − (dxz + dyz)/2 − dz² is +0.16, with z along the axis of Vzz. These counts move charge from anions to cations, so they compare only between sites with like neighbours, and to about 0.03 electron. A positive imbalance makes Vzz more positive, but uneven p orbitals, which aren't counted, often outweigh it.", "The remaining notes are on the crystal's structure and ground state.", "Learned potentials relaxed some other structures of this formula and put them higher, and DFT didn't calculate them, so one may still be lower.", "The magnetic order is undecided, since the lowest states are too close to rank with confidence. DFT often gives a metal weak moments that the real one lacks, so this one's may not be real."]}, "run_times": {"this_property": ["r²SCAN single point with electric field gradients, 2 runs (12 atoms, spin-polarised): 56 s (600 k-points) and 1.9 min (1,152 k-points) on 16 vCPUs (AMD EPYC).", "r²SCAN single point (12 atoms, 600 k-points, spin-polarised): 65 s on 16 vCPUs (AMD EPYC).", "Together these used 62 vCPU-minutes."]}}